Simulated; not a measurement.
{"formula": "Pd4Sn3Si", "space_group": "Pm", "property": "electric field gradients and quadrupole couplings", "method": {"name": "r²SCAN", "program": "our DFT code", "known_error": "In our tests on 74 crystals, 83 quadrupole couplings of various elements lay typically 10% from the measured ones, and within 25% four times in five, though small ones can be far off."}, "notes": ["The gradients are for atoms at rest. Vzz is the tensor's principal value of largest size. A coupling is the size of eQVzz/h, for the isotope's tabulated quadrupole moment Q (Stone, IAEA, INDC(NDS)-0833, 2021). A site's number counts its element's sites in the structure's order.", "Spin–orbit coupling is left out, which can move the gradients at and beside Sn. In our tests it moved some heavy elements' by next to nothing, and Bi's in Bi₂Se₃ by over half."], "caution": "Some of these results are doubtful; see the notes after them.", "structure": {"cell": {"a": 6.157, "b": 3.695, "c": 6.461, "beta": 90.17}, "sites": [["Pd", "1a", 0, 0, 0], ["Pd", "1a", 0.4485, 0, 0.1043], ["Pd", "1b", -0.0026, 0.5, 0.5846], ["Pd", "1b", 0.4684, 0.5, 0.4554], ["Sn", "1a", 0.297, 0, 0.7031], ["Sn", "1a", 0.7865, 0, 0.3648], ["Sn", "1b", 0.6843, 0.5, 0.8756], ["Si", "1b", 0.1747, 0.5, 0.2062]], "relaxed_in": "r²SCAN", "starting_structure": "a calculated one from the Open Quantum Materials Database"}, "values": {"sites": {"Pd1": {"Vzz_1e21_V_per_m2": 3.91, "asymmetry": 0.8, "Vzz_axis": "along b", "isotope": "105Pd", "quadrupole_coupling_size_MHz": 62.3, "highest_NQR_line_MHz": 17.1}, "Pd2": {"Vzz_1e21_V_per_m2": -2.97, "asymmetry": 0.45, "Vzz_axis": "at 81° to its shortest bond (to Si)", "isotope": "105Pd", "quadrupole_coupling_size_MHz": 47.4, "highest_NQR_line_MHz": 13.7}, "Pd3": {"Vzz_1e21_V_per_m2": 2.26, "asymmetry": 0.95, "Vzz_axis": "along b", "isotope": "105Pd", "quadrupole_coupling_size_MHz": 36.1, "highest_NQR_line_MHz": 9.61}, "Pd4": {"Vzz_1e21_V_per_m2": -3.0, "asymmetry": 0.11, "Vzz_axis": "at 71° to its shortest bond (to Si)", "isotope": "105Pd", "quadrupole_coupling_size_MHz": 47.8, "highest_NQR_line_MHz": 14.3}, "Sn1": {"Vzz_1e21_V_per_m2": -7.26, "asymmetry": 0.17}, "Sn2": {"Vzz_1e21_V_per_m2": -9.69, "asymmetry": 0.05}, "Sn3": {"Vzz_1e21_V_per_m2": -12.7, "asymmetry": 0.38}, "Si": {"Vzz_1e21_V_per_m2": -2.31, "asymmetry": 0.95}}}, "ground_state": {"method": "r²SCAN", "program": "our DFT code", "energy_above_hull_meV_per_atom": 35, "magnetic_order": "none"}, "notes_on_the_results": {"notes": ["By Löwdin's projections, Pd1's d orbitals hold 9.29 electrons, and dxy + dx²−y² − (dxz + dyz)/2 − dz² is +0.01, with z along the axis of Vzz; Pd2's d orbitals hold 9.30 electrons, and dxy + dx²−y² − (dxz + dyz)/2 − dz² is −0.01, with z along the axis of Vzz; Pd4's d orbitals hold 9.31 electrons, and dxy + dx²−y² − (dxz + dyz)/2 − dz² is 0.00, with z along the axis of Vzz. These counts move charge from anions to cations, so they compare only between sites with like neighbours, and to about 0.03 electron. A positive imbalance makes Vzz more positive, but uneven p orbitals, which aren't counted, often outweigh it.", "The gradient at Pd1, Pd2, Pd3 and Pd4 is what is left of large parts that cancel. In our repeats of gradients over 0.3 × 10²¹ V/m² that passed our other checks, our DFT code's and VASP's sizes differed by over a quarter at 3 of 36 sites of Pd and 12 of 55 of Pt.", "At Sn1, Sn2, Sn3 and Si, a coarser mesh of k-points may change the gradient by up to a quarter, or by 0.04 × 10²¹ V/m² where it is small.", "Where the asymmetry is near 1, Vzz's sign and axis say little."]}, "run_times": {"this_property": ["Our DFT code, r²SCAN single point with electric field gradients, 2 runs (8 atoms): 34 s (1,274 k-points) and 60 s (2,592 k-points) on 16 vCPUs (AMD EPYC).", "Our DFT code, r²SCAN single point (8 atoms, 560 k-points): 20 s on 16 vCPUs (AMD EPYC).", "Together these used 30 vCPU-minutes."]}}